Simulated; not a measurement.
{"formula": "Na3LiNp2Se6", "space_group": "C2/m", "property": "orbital make-up of the electronic states", "method": {"name": "r²SCAN+rVV10, with Löwdin's projections of the states", "program": "our DFT code", "known_error": "In our tests on 61 crystals, our DFT code and VASP agreed within 0.05 eV on a centre and 1 point on a share nine times in ten, but another choice of orbitals often changes a share by 10 to 60% of itself, and typically moves a centre by 0.1 eV, or by 0.3 for an early metal's d and 0.7 for a metal's p."}, "notes": ["Our DFT code projects the states on free atoms' orbitals, made orthogonal by Löwdin's method, and our own script averages over energy, so counts and shares are approximate.", "A shell's centre is the mean energy of the middle 80% of its filled states, over all its element's atoms, and its marks are the means around their 10% and 90% points. Its count includes its share of the bonds, so a formally empty shell has one too.", "Energies are from the valence-band top, and states are counted down to −12 eV, or −17 for Np 6d and Se 4p. A shell may have gaps between its marks, so its centre is a mean and needn't be a level. Weight in a distant band can pull a mark far out, and the centre too.", "In reality the 5f states of Np are much changed by spin–orbit coupling and by correlation, which are left out, so their figures are only a rough guide.", "The shares of the highest filled and the lowest empty state are means over any states that are degenerate with them. Those within 0.3 eV can differ, since a flatter band nearby can outweigh that state.", "The rest of the states lies in shells that aren't named, such as most elements' outer s, or in no orbital, as between the atoms. Most metals' empty p shells aren't projected on, so their neighbours' counts and shares take in part of that weight.", "The d shell of Np is wide enough to take in part of the neighbours' states, so its weight in the filled states can be too high.", "These states are calculated without spin–orbit coupling, which would split Se 4p.", "The remaining notes are on the crystal's structure and ground state.", "A partly filled 5f shell has several states in r²SCAN, and a calculation can end in one that is up to 0.1 eV per atom above the lowest, with another gap and another ranking of the magnetic orders.", "The ground state's moments on neptunium are the spins alone, without the orbital moments that spin–orbit coupling brings. The real moments on neptunium, and their order, may be quite different, or they may vanish.", "r²SCAN puts the filled 5f levels of neptunium too high and the empty ones too low, so the real gap may be much wider than r²SCAN's.", "With spin–orbit coupling a gap in r²SCAN+rVV10 is usually too narrow, so it needn't be nearer the real one than the gap without.", "r²SCAN+rVV10 can choose the wrong magnetic order, or give one to a crystal that really has none."], "caution": "The crystal's structure or ground state is in some doubt; see the notes after the results.", "values": {"filled_shells": {"Np 6d": {"electrons_per_atom": 2.3, "centre_eV": null, "lower_mark_eV": null, "upper_mark_eV": -1.2}, "Np 5f": {"electrons_per_atom": 3.9, "centre_eV": -0.7, "lower_mark_eV": -1.6, "upper_mark_eV": -0.2}, "Se 4p": {"electrons_per_atom": 4.7, "centre_eV": -1.65, "lower_mark_eV": -2.9, "upper_mark_eV": -0.5}}, "shares_within_0.3_eV_of_the_valence_band_top_percent": {"Np 5f": 57, "Se 4p": 41, "Np 6d": 1, "the rest": 2}, "shares_within_0.3_eV_of_the_conduction_band_bottom_percent": {"Np 5f": 85, "Se 4p": 10, "Np 6d": 3, "the rest": 2}, "shares_of_the_highest_filled_state_percent": {"Se 4p": 53, "Np 5f": 44, "Np 6d": 1, "the rest": 2}, "shares_of_the_lowest_empty_state_percent": {"Np 5f": 89, "Se 4p": 5, "Np 6d": 4, "the rest": 2}}, "structure": {"cell": {"a": 7.13, "b": 12.342, "c": 7.208, "beta": 109.22}, "sites": [["Na", "2a", 0, 0, 0], ["Na", "4g", 0, 0.337, 0], ["Li", "2d", 0, 0.5, 0.5], ["Np", "4h", 0, 0.167, 0.5], ["Se", "4i", 0.2359, 0, 0.7309], ["Se", "8j", 0.2476, 0.3294, 0.7306]], "relaxed_in": "r²SCAN+rVV10", "starting_structure": "a calculated one from the Alexandria database"}, "ground_state": {"method": "r²SCAN+rVV10", "program": "our DFT code", "energy_above_hull_meV_per_atom": 0, "magnetic_order": "antiferromagnetic"}, "notes_on_the_results": {"notes": ["Part of Np 6d lies far down, among the s bands, which pull its lower mark down to −11.8 eV, and can pull its centre too, which comes out at −3.43 eV, so neither is given as a value.", "The remaining notes are on the crystal's structure and ground state.", "The ground state's band edges weren't searched for again with spin–orbit coupling, so its gap with that may be too wide."]}, "run_times": {"this_property": ["Our DFT code, r²SCAN+rVV10 single point with density of states (24 atoms, 48 k-points, 320-point k-mesh for the density of states, spin-polarised): 17 min on 16 vCPUs (Intel Xeon)."]}}